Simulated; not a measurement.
{"formula": "InNb4Te8", "space_group": "Imm2", "property": "electric field gradients and quadrupole couplings", "method": {"name": "r²SCAN+rVV10", "program": "dft", "known_error": "In our tests on 74 crystals, none a known magnet or with a U, 83 quadrupole couplings lay typically 10% from the measured ones, but small ones can be far off, and in four salts with nearly degenerate d orbitals Fe's Mössbauer splittings were mostly 1.6 to 3 times too large."}, "notes": ["The gradients are for atoms at rest. Vzz is the tensor's principal value of largest size. A coupling is the size of eQVzz/h, for the isotope's tabulated quadrupole moment Q (Stone, IAEA, INDC(NDS)-0833, 2021). A site's number counts its element's sites in the structure's order.", "Spin–orbit coupling is left out, which can move the gradients at and beside In and Te. In our tests it moved some heavy elements' by next to nothing, and Bi's in Bi₂Se₃ by over half.", "The gradients are those of the magnetic state, whose order, uneven filling of the orbitals or slight distortion can give a site a gradient or an asymmetry that the structure's symmetry forbids. Where it makes a site's atoms differ, the largest is given. An NQR line leaves out the hyperfine field of that order, which would split it.", "The remaining notes are on the crystal's structure and ground state.", "r²SCAN+rVV10 can choose the wrong magnetic order, or give one to a crystal that really has none."], "caution": "The crystal's structure or ground state is in some doubt; see the notes after the results.", "values": {"sites": {"In": {"Vzz_1e21_V_per_m2": -2.88, "asymmetry": 0.77, "Vzz_axis": "along b", "isotope": "115In", "quadrupole_coupling_size_MHz": 53.8, "highest_NQR_line_MHz": 8.52}, "Nb1": {"Vzz_1e21_V_per_m2": 2.79, "asymmetry": 0.58, "isotope": "93Nb", "quadrupole_coupling_size_MHz": 21.6, "highest_NQR_line_MHz": 3.5}, "Nb2": {"Vzz_1e21_V_per_m2": -4.25, "asymmetry": 0.47, "isotope": "93Nb", "quadrupole_coupling_size_MHz": 32.9, "highest_NQR_line_MHz": 5.39}, "Te1": {"Vzz_1e21_V_per_m2": -4.83, "asymmetry": 0.51}, "Te2": {"Vzz_1e21_V_per_m2": 17.4, "asymmetry": 0.03}, "Te3": {"Vzz_1e21_V_per_m2": -4.14, "asymmetry": 0.06}, "Te4": {"Vzz_1e21_V_per_m2": 21.2, "asymmetry": 0.05}}}, "structure": {"cell": {"a": 7.908, "b": 8.123, "c": 11.311}, "sites": [["In", "2a", 0, 0, 0], ["Nb", "4c", 0.1903, 0, 0.4118], ["Nb", "4d", 0, 0.2103, 0.6073], ["Te", "4c", 0.2638, 0, 0.6485], ["Te", "4c", 0.2754, 0, 0.1502], ["Te", "4d", 0, 0.2753, 0.3727], ["Te", "4d", 0, 0.2856, 0.8697]], "relaxed_in": "r²SCAN+rVV10", "starting_structure": "a guess, made by putting other elements into another crystal's structure, and relaxing or resizing it with learned potentials"}, "ground_state": {"method": "r²SCAN+rVV10", "program": "dft", "energy_above_hull_meV_per_atom": 0, "magnetic_order": "ferromagnetic"}, "notes_on_the_results": {"notes": ["By Löwdin's projections, In's p orbital along the axis of Vzz holds 0.61 electrons, and the two across it 0.59 each on average. These counts move charge from anions to cations, so they compare only between sites with like neighbours, and to about 0.03 electron. In our tests an imbalance of under 0.2 electron followed the gradient poorly.", "The remaining notes are on the crystal's structure and ground state.", "The crystal's relaxation began in space group F-43m with 13 atoms in the primitive cell, and didn't keep that symmetry.", "Calculated moments can open a gap as narrow as this crystal's in one that is really a metal, as r²SCAN's do in TaSe₂, though a real gap may also be wider."]}, "run_times": {"this_property": ["r²SCAN+rVV10 single point with electric field gradients (13 atoms, 128 k-points, spin-polarised): 61 s on 16 vCPUs (AMD EPYC).", "r²SCAN+rVV10 single point (13 atoms, 128 k-points, spin-polarised): 90 s on 16 vCPUs (AMD EPYC).", "Together these used 40 vCPU-minutes."]}}